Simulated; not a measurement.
{"formula": "CdGeP2", "space_group": "I-42d", "property": "point defect", "of": {"defect": "P vacancy"}, "method": {"name": "HSE06 supercell at one k-point, with the atoms held where r²SCAN left them after a search in PBEsol, and corrected for its size", "program": "VASP 6.6.1, with our DFT code for the band gap and the permittivities, and pydefect 0.10.1 for the correction", "known_error": "Seven anion vacancies' levels were 0.5 eV from measured ones on average."}, "notes": ["Charges from +3 to −3 were calculated, in a supercell of 48 atoms whose images lie 10.6 Å apart. There, at one mean-value k-point, away from Γ, VASP relaxed 20 defect structures with PBEsol, and then, with r²SCAN, the best at each charge that the defect held. A relaxation stops, often at its first step in the second functional, once it is predicted to gain under 4 meV more in the first or 8 meV in the second, and that gain is counted. One that runs out of steps may have up to 50 meV left. The size correction (after Kumagai and Oba) uses a static permittivity of 13.2 to 13.3 by axis.", "The remaining notes are on the crystal's structure and ground state.", "The gap in r²SCAN is typically 20 to 30% too narrow, by our tests."], "values": {"host_band_gap_eV": 1.67, "stable_charges": [1, 0, -1], "transition_levels": [{"charges": "+1/0", "above_valence_band_eV": 0.5, "below_conduction_band_eV": 1.17}, {"charges": "0/-1", "above_valence_band_eV": 0.76, "below_conduction_band_eV": 0.91}]}, "structure": {"cell": {"a": 5.76, "c": 10.828}, "sites": [["Cd", "4a", 0, 0, 0], ["Ge", "4b", 0, 0, 0.5], ["P", "8d", 0.2834, 0.25, 0.125]], "relaxed_in": "r²SCAN", "starting_structure": "a measured one from the Crystallography Open Database"}, "ground_state": {"method": "r²SCAN", "program": "our DFT code", "energy_above_hull_meV_per_atom": 0, "magnetic_order": "none"}, "notes_on_the_results": {"notes": ["VASP then ran HSE06 on seven of the defect's structures and on the perfect cell, with the atoms held. Those are the states that were stable in r²SCAN or might become so, and the hybrid hasn't tested any other charge. The valence-band top is the perfect cell's highest level, moved by r²SCAN's step from its k-point to the true top, and the gap of 1.7 eV is HSE06's by our DFT code.", "As the Fermi level rises through the gap, the defect's charge goes from +1 to 0, then −1. (+1/0) lies 0.50 eV above the valence-band top and 1.17 eV below the conduction-band bottom. (0/−1) lies 0.76 eV above the valence-band top and 0.91 eV below the conduction-band bottom.", "Counting from the valence-band top, the study from r²SCAN's energies, in the same gap, has (+1/0) at 0.49 eV; (0/−1) at 0.71 eV.", "At a charge of +1, its 2 nearest Ge (at first 2.34 Å away) move about 0.15 Å inwards, and its 2 nearest Cd (at first 2.56 Å away) move about 0.3 Å outwards. At a charge of 0, with one unpaired electron and 62% of the atoms' spin on two Ge and two P, its 2 nearest Ge (at first 2.34 Å away) move about 0.25 Å inwards, and its 2 nearest Cd (at first 2.56 Å away) move about 0.25 Å outwards. At a charge of −1, its 2 nearest Ge (at first 2.34 Å away) move about 0.2 Å inwards, and its 2 nearest Cd (at first 2.56 Å away) move by up to 0.3 Å outwards and 0.8 Å inwards."]}, "run_times": {"this_property": ["Our DFT code, r²SCAN single point (8 atoms, 75 k-points): 7 s on 4 vCPUs (Intel Xeon).", "Our DFT code, HSE06 single point with band energies (8 atoms, 75 k-points, bands at 3 k-points): 31 s on 16 vCPUs (AMD EPYC).", "Our DFT code, r²SCAN single point with band energies (8 atoms, 5×5×5 k-mesh, bands at 4 k-points): 11 s on 4 vCPUs (Intel Xeon).", "Our DFT code, r²SCAN DFPT Γ-point phonons, permittivity and Born charges with their ground state (8 atoms, 147 k-points, 256-point k-mesh for the field's response in a reduced basis): 2.2 min on 16 vCPUs (AMD EPYC).", "Our DFT code, r²SCAN DFPT permittivity and Born charges with their ground state (8 atoms, 600 k-points, 1,152-point non-uniform k-mesh for the field's response in a reduced basis): 15 min on 16 vCPUs (Intel Xeon).", "pydefect, finite-size charge corrections, 29 runs: 2 to 3 s each on 4 vCPUs (Intel Xeon), summing to 59 s.", "Its runs, timed or not, include those on the perfect crystal, and the semilocal search for the defect's structures."]}}